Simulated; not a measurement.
{"formula": "Na5SiAs3", "space_group": "P2_1/c", "property": "electric field gradients and quadrupole couplings", "method": {"name": "r²SCAN", "program": "dft", "known_error": "In our tests on 74 crystals, 83 quadrupole couplings of various elements lay typically 10% from the measured ones, and within 25% four times in five, though small ones can be far off."}, "notes": ["The gradients are for atoms at rest. Vzz is the tensor's principal value of largest size. A coupling is the size of eQVzz/h, for the isotope's tabulated quadrupole moment Q (Stone, IAEA, INDC(NDS)-0833, 2021). A site's number counts its element's sites in the structure's order.", "The remaining notes are on the crystal's structure and ground state.", "The gap in r²SCAN is typically 20 to 30% too narrow, by our tests."], "caution": "Some of these results are doubtful; see the notes after them.", "values": {"sites": {"Na1": {"Vzz_1e21_V_per_m2": 0.43, "asymmetry": 0.77, "isotope": "23Na", "quadrupole_coupling_size_MHz": 1.07, "highest_NQR_line_MHz": 0.588}, "Na2": {"Vzz_1e21_V_per_m2": 1.19, "asymmetry": 0.64, "isotope": "23Na", "quadrupole_coupling_size_MHz": 2.99, "highest_NQR_line_MHz": 1.59}, "Na3": {"Vzz_1e21_V_per_m2": -0.78, "asymmetry": 0.84, "isotope": "23Na", "quadrupole_coupling_size_MHz": 1.96, "highest_NQR_line_MHz": 1.09}, "Na4": {"Vzz_1e21_V_per_m2": 0.39, "asymmetry": 0.48, "isotope": "23Na", "quadrupole_coupling_size_MHz": 0.972, "highest_NQR_line_MHz": 0.504}, "Na5": {"Vzz_1e21_V_per_m2": -1.46, "asymmetry": 0.71, "isotope": "23Na", "quadrupole_coupling_size_MHz": 3.66, "highest_NQR_line_MHz": 1.98}, "Si": {"Vzz_1e21_V_per_m2": -1.33, "asymmetry": 0.82}, "As1": {"Vzz_1e21_V_per_m2": 16.2, "asymmetry": 0.25, "Vzz_axis": "towards a neighbouring Si", "isotope": "75As", "quadrupole_coupling_size_MHz": 122, "highest_NQR_line_MHz": 61.5}, "As2": {"Vzz_1e21_V_per_m2": -17.6, "asymmetry": 0.67, "Vzz_axis": "at 88° to its shortest bond (to Si)", "isotope": "75As", "quadrupole_coupling_size_MHz": 133, "highest_NQR_line_MHz": 71.1}, "As3": {"Vzz_1e21_V_per_m2": 16.6, "asymmetry": 0.11, "Vzz_axis": "towards a neighbouring Si", "isotope": "75As", "quadrupole_coupling_size_MHz": 125, "highest_NQR_line_MHz": 62.5}}}, "structure": {"cell": {"a": 8.153, "b": 7.475, "c": 15.724, "beta": 121.57}, "sites": [["Na", "4e", 0.0037, 0.1633, 0.081], ["Na", "4e", 0.0717, 0.0054, 0.7571], ["Na", "4e", 0.2639, 0.5161, 0.0875], ["Na", "4e", 0.318, 0.6521, 0.7418], ["Na", "4e", 0.4174, 0.0299, 0.0825], ["Si", "4e", 0.343, 0.1406, 0.4149], ["As", "4e", 0.0778, 0.2392, 0.9197], ["As", "4e", 0.347, 0.6848, 0.934], ["As", "4e", 0.3561, 0.2338, 0.275]], "relaxed_in": "r²SCAN", "starting_structure": "a measured one from the Crystallography Open Database"}, "ground_state": {"method": "r²SCAN", "program": "dft", "energy_above_hull_meV_per_atom": 0, "magnetic_order": "none"}, "notes_on_the_results": {"notes": ["By Löwdin's projections, As1's p orbital along the axis of Vzz holds 1.20 electrons, and the two across it 1.64 each on average; As2's p orbital along the axis of Vzz holds 1.69 electrons, and the two across it 1.25 each on average; As3's p orbital along the axis of Vzz holds 1.19 electrons, and the two across it 1.64 each on average. These counts move charge from anions to cations, so they compare only between sites with like neighbours, and to about 0.03 electron. In our tests such counts followed large changes of a gradient, but not always those of about 10%.", "Where the asymmetry is near 1, Vzz's sign and axis say little."]}, "run_times": {"this_property": ["r²SCAN single point with electric field gradients (36 atoms, 48 k-points): 26 s on 16 vCPUs (AMD EPYC).", "r²SCAN single point (36 atoms, 48 k-points): 36 s on 16 vCPUs (AMD EPYC).", "Together these used 17 vCPU-minutes."]}}